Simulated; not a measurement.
{"formula": "NaTl2MoF6", "space_group": "Fm-3m", "property": "electric field gradients and quadrupole couplings", "method": {"name": "r²SCAN+U (U = 2.7 eV on Mo)", "program": "dft", "known_error": "In our tests on 74 crystals, none a known magnet or with a U, 83 quadrupole couplings lay typically 10% from the measured ones, but small ones can be far off, and in four salts with nearly degenerate d orbitals Fe's Mössbauer splittings were mostly 1.6 to 3 times too large."}, "notes": ["The gradients are for atoms at rest. Vzz is the tensor's principal value of largest size.", "Spin–orbit coupling is left out, which can move the gradients at and beside Tl. In our tests it moved some heavy elements' by next to nothing, and Bi's in Bi₂Se₃ by over half.", "The gradients are those of the magnetic state, whose order, uneven filling of the orbitals or slight distortion can give a site a gradient or an asymmetry that the structure's symmetry forbids. Where it makes a site's atoms differ, the largest is given.", "The remaining notes are on the crystal's structure and ground state.", "The gap in r²SCAN+U may be too narrow, but a U on Mo or W can also open a gap in a crystal that is really a metal.", "r²SCAN+U can choose the wrong magnetic order, or give one to a crystal that really has none."], "caution": "The crystal's structure or ground state is in some doubt; see the notes after the results.", "values": {"sites": {"Na": {"Vzz_1e21_V_per_m2": 0.0}, "Tl": {"Vzz_1e21_V_per_m2": 0.0}, "Mo": {"Vzz_1e21_V_per_m2": 0.0}, "F": {"Vzz_1e21_V_per_m2": 6.19, "asymmetry": 0.0, "Vzz_axis": "along ⟨100⟩ (along its bonds to Mo and Na)"}}}, "structure": {"cell": {"a": 8.615}, "sites": [["Na", "4a", 0, 0, 0], ["Tl", "8c", 0.25, 0.25, 0.25], ["Mo", "4b", 0.5, 0.5, 0.5], ["F", "24e", 0.2605, 0, 0]], "relaxed_in": "r²SCAN+U (U = 2.7 eV on Mo)", "starting_structure": "a measured one from the Crystallography Open Database"}, "ground_state": {"method": "r²SCAN+U", "program": "dft", "energy_above_hull_meV_per_atom": 0, "magnetic_order": "ferromagnetic", "kind_of_order_is_decided_in_this_method": false}, "notes_on_the_results": {"notes": ["Among the atoms of F, Vzz lies along 3 different directions.", "By Löwdin's projections, F's p orbital along the axis of Vzz holds 1.83 electrons, and the two across it 1.91 each on average. These counts move charge from anions to cations, so they compare only between sites with like neighbours, and to about 0.03 electron. In our tests an imbalance of under 0.2 electron followed the gradient poorly.", "The remaining notes are on the crystal's structure and ground state.", "The magnetic order is undecided, since the lowest states are too close to rank with confidence."]}, "run_times": {"this_property": ["r²SCAN+U single point with electric field gradients (10 atoms, 6×6×6 k-mesh, spin-polarised): 11 s on 4 vCPUs (AMD EPYC).", "r²SCAN+U single point (10 atoms, 6×6×6 k-mesh, spin-polarised): 12 s on 4 vCPUs (AMD EPYC).", "Together these used 92 vCPU-seconds."]}}